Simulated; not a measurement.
{"formula": "Sc3InS", "space_group": "Pm-3m", "property": "plasma frequency and Fermi velocity", "method": {"name": "r²SCAN", "program": "The DFT code and BoltzTraP2 26.3.1", "known_error": "In our tests on 28 metals, its plasma frequencies missed the measured ones by 13% in the median and were mostly too high, most of all in the magnets Fe and FeSn, at 1.7 and 2.6 times the measured."}, "notes": ["BoltzTraP2 interpolated the bands from 85 irreducible k-points. The sums over the Fermi surface are at 300 K, without spin–orbit coupling. The plasma frequency is Drude's, unscreened. All electrons are taken to have one mean free path λ, which isn't calculated. Correlations that make electrons heavier are left out."], "structure": {"cell": {"a": 4.804}, "sites": [["Sc", "3c", 0, 0.5, 0.5], ["In", "1a", 0, 0, 0], ["S", "1b", 0.5, 0.5, 0.5]], "relaxed_in": "r²SCAN", "starting_structure": "a calculated one from the Alexandria database"}, "values": {"plasma_frequency_eV": 2.89, "rms_fermi_velocity_1e5_m_per_s": 3.81, "resistivity_times_mean_free_path_1e-16_ohm_m2": 23.0}, "ground_state": {"method": "r²SCAN", "program": "dft", "energy_above_hull_meV_per_atom": 112, "magnetic_order": "none"}, "notes_on_the_results": {"notes": ["On their own k-mesh, these sums have 0.49 states per eV and atom at the Fermi level.", "The remaining notes are on the crystal's structure and ground state.", "Another structure of this formula, one from Alexandria in space group Pnma, lies 104 meV per atom below the crystal."]}, "run_times": {"this_property": ["r²SCAN single point with band energies, 3 runs (5 atoms, 500 k-points): from 7 s (bands at 40 k-points) to 12 s (bands at 320 k-points) on 4 vCPUs (AMD EPYC), summing to 27 s.", "BoltzTraP2, band interpolation and Boltzmann transport, 2 runs (5 atoms, 3 bands): 2 s (40 irreducible k-points) and 2 s (85 irreducible k-points) on 4 vCPUs (Intel Xeon).", "Together these used 2.1 vCPU-minutes."]}}